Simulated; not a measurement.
{"formula": "WSeS", "space_group": "P-3m1", "property": "Seebeck coefficient against doping and temperature", "of": {"carriers": "holes"}, "method": {"name": "Boltzmann equation at a constant relaxation time, on r²SCAN's bands with spin–orbit coupling and without rVV10", "program": "The DFT code and BoltzTraP2 26.3.1", "known_error": "In our tests on 18 doped crystals with gaps under 1 eV in r²SCAN, it missed 76 measured coefficients by 24 μV/K in the median, and nine in ten by under 100. Our checks add no k-points between the lines that a note describes, so a value can occasionally be off by several times what they show, above all where many bands cross near an edge, as in a supercell."}, "notes": ["Each mass is that of one parabolic band with as many holes and the same conductivity or Seebeck coefficient. Those are of the holes alone, and count the undoped crystal's own among them.", "While one sign of carrier conducts, the coefficient depends on how the relaxation time changes with energy, and not on its length. The second set of values has scattering in proportion to the density of states, which in doped crystals missed measurements by more, nearly always falling short, and sometimes had the wrong sign.", "The highest power factor is sought among the dopings of 10¹⁷ to 10²¹ per cm³ that give the coefficient the carriers' own sign, and leave the Fermi level within 0.5 eV of the gap.", "Doping only moves the Fermi level in the static crystal's bands, which is crude at 10²¹ per cm³. Phonon drag and polarons are left out, and whether the crystal can be so doped or so heated isn't calculated.", "The remaining notes are on the crystal's structure and ground state.", "With spin–orbit coupling a gap in r²SCAN+rVV10 is usually too narrow, so it needn't be nearer the real one than the gap without."], "caution": "Some of these results are doubtful; see the notes after them.", "values": {"net_doping_per_cm3": [1e+18, 1e+19, 1e+20, 1e+21], "seebeck_coefficient_microvolt_per_K": {"300 K": [489, 292, 115, 28], "600 K": [558, 377, 189, 59], "900 K": [29, 391, 240, 91]}, "seebeck_coefficient_with_scattering_by_density_of_states_microvolt_per_K": {"300 K": [458, 259, 75, 9], "600 K": [512, 331, 142, 20], "900 K": [-26, 334, 186, 35]}, "seebeck_coefficient_by_axis_microvolt_per_K": {"a": {"300 K": [487, 290, 113, 27], "600 K": [555, 374, 186, 56], "900 K": [15, 385, 235, 87]}, "c": {"300 K": [657, 450, 188, null], "600 K": [686, 487, 281, null], "900 K": [575, 520, 325, null]}}, "conductivity_over_relaxation_time_1e18_per_ohm_m_s": {"300 K": [0.042, 0.42, 3.8, 25], "600 K": [0.037, 0.36, 3.4, 24], "900 K": [0.12, 0.34, 3.0, 23]}, "conductivity_over_relaxation_time_by_axis_1e18_per_ohm_m_s": {"a": {"300 K": [0.063, 0.62, 5.6, 34], "600 K": [0.054, 0.52, 4.9, 33], "900 K": [0.18, 0.48, 4.3, 32]}, "c": {"300 K": [0.0012, 0.013, 0.27, 7.4], "600 K": [0.003, 0.031, 0.37, null], "900 K": [0.0095, 0.044, 0.47, null]}}, "undoped_seebeck_coefficient_microvolt_per_K": {"600 K": -170, "900 K": -133}, "undoped_seebeck_coefficient_with_scattering_by_density_of_states_microvolt_per_K": {"600 K": -204, "900 K": -170}, "undoped_seebeck_coefficient_by_axis_microvolt_per_K": {"a": {"600 K": -181, "900 K": -146}, "c": {"600 K": 827, "900 K": 530}}, "undoped_conductivity_over_relaxation_time_1e18_per_ohm_m_s": {"600 K": 0.0075, "900 K": 0.12}, "undoped_conductivity_over_relaxation_time_by_axis_1e18_per_ohm_m_s": {"a": {"600 K": 0.011, "900 K": 0.18}, "c": {"600 K": 0.00025, "900 K": 0.0072}}, "undoped_carriers_of_each_sign_per_cm3": {"600 K": 8.1e+16, "900 K": 1.5e+18}, "fermi_level_below_the_valence_band_top_eV": {"300 K": [-0.09, -0.03, 0.06, 0.31], "600 K": [-0.23, -0.11, 0.03, 0.3], "900 K": [-0.34, -0.22, -0.02, 0.28]}, "conductivity_mass_in_electron_masses": {"300 K": [0.67, 0.67, 0.74, 1.1], "600 K": [0.78, 0.78, 0.83, 1.2], "900 K": [0.88, 0.89, 0.93, 1.2]}, "seebeck_mass_in_electron_masses": {"300 K": [0.97, 0.96, 0.92, 0.92], "600 K": [0.94, 0.94, 0.94, 1.0], "900 K": [0.96, 0.96, 0.97, 1.1]}, "highest_power_factor_over_relaxation_time_1e10_W_per_m_K2_s": {"300 K": 5.3, "600 K": 13, "900 K": 21}, "doping_at_that_power_factor_per_cm3": {"300 K": 6e+19, "600 K": 2e+20, "900 K": 4e+20}, "seebeck_coefficient_at_that_power_factor_microvolt_per_K": {"300 K": 153, "600 K": 150, "900 K": 147}, "gap_of_these_bands_eV": 0.73}, "structure": {"cell": {"a": 3.232, "c": 25.659}, "sites": [["W", "2d", "1/3", "2/3", 0.1207], ["W", "2d", "1/3", "2/3", 0.6293], ["Se", "2d", "1/3", "2/3", 0.3048], ["Se", "2d", "1/3", "2/3", 0.4365], ["S", "2d", "1/3", "2/3", 0.8191], ["S", "2d", "1/3", "2/3", 0.9393]], "relaxed_in": "r²SCAN+rVV10", "starting_structure": "a calculated one from the Alexandria database"}, "ground_state": {"method": "r²SCAN+rVV10", "program": "dft", "energy_above_hull_meV_per_atom": 13, "magnetic_order": "none"}, "notes_on_the_results": {"notes": ["The undoped crystal's own electrons and holes change the coefficient by 10 μV/K or more up to 10¹⁸ per cm³ at 600 K and up to 10¹⁹ at 900 K, and the second set's often at heavier doping and lower temperature too. Those values hang on the gap, and on giving electrons and holes the same relaxation time. r²SCAN usually makes a gap too narrow. HSE06 gives these bands a gap of 0.96 eV.", "The bands have a gap of 0.73 eV, against a gap of 0.85 eV without spin–orbit coupling.", "The sums count the calculated bands' states within 1.2 eV of the band edges, with BoltzTraP2's limit on the Fermi function's argument (fd._FD_XMAX) set to 60. For the second set, our script finds the mean squared velocity at each energy in bins of 0.005 meV, on up to eight randomly shifted k-meshes.", "BoltzTraP2 interpolated the bands from 583 k-points that symmetry leaves distinct, and misses further points near the edges by about 1 meV. The crystal's lattice planes lie up to 25.7 Å apart, so each k-point near a band edge was put on a line of 16 across the zone, at right angles to those planes. As a check, the sums were repeated with lines of half as many, and with a Fourier series that is smoother from one line to the next, each time with other random shifts. That changes the given tables of Seebeck coefficients and conductivities by 5% or less, with a coefficient's size taken as at least 86 μV/K and at most 500. Any that it changes by over 5%, or doesn't give, is null, as is an axis's coefficient wherever its conductivity is. So is any mass or power factor that rests on one, or itself changes by over 10%, or whose best doping isn't settled.", "The undoped values hang on the gap, and the coefficient above all on the assumption that electrons and holes have the same relaxation time. At 600 K they hold only for a perfect crystal, since a real one's defects can outnumber so few carriers. At 300 K so few carriers cross the gap that they aren't given.", "The values without an axis are for grains of all orientations side by side. It can conduct under 5% as well along c as it does at best, so the coefficient there is of little use, and a few carriers of the other sign can set it.", "The remaining notes are on the crystal's structure and ground state.", "At its size, the gap in r²SCAN+rVV10 is typically 20 to 40% too narrow, by our tests, and can be under half the real one."]}, "run_times": {"this_property": ["r²SCAN single point, 2 runs (12 atoms): 7 s (49 k-points) and 13 s (225 k-points) on 4 vCPUs (AMD EPYC).", "r²SCAN single point with band energies (12 atoms, 144 k-points, bands at 122 k-points): 13 s on 16 vCPUs (AMD EPYC).", "r²SCAN single point with band energies (12 atoms, 144 k-points, bands at 21 k-points): 9 s on 4 vCPUs (AMD EPYC).", "r²SCAN+SOC single point with band energies, 6 runs (12 atoms, 144 k-points): from 16 s (bands at 27 k-points) to 1.9 min (bands at 170 k-points) on 16 vCPUs, summing to 5.3 min.", "BoltzTraP2, band interpolation and Boltzmann transport, 3 runs (12 atoms, 11 bands): from 17 s (299 irreducible k-points) to 76 s (583 irreducible k-points) on 4 vCPUs (AMD EPYC), summing to 2.8 min.", "Together these used 1.7 vCPU-hours."]}}